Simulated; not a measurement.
{"formula": "BaSn2O3", "space_group": "C2", "property": "Pockels effect", "method": {"name": "r²SCAN perturbation theory for χ⁽²⁾, the Raman tensors, the Born charges and the vibrations at Γ, in a clamped cell at 0 K and at low optical frequency", "program": "The DFT code, with our own scripts for combining those by Veithen, Gonze and Ghosez's formula", "known_error": "In our tests on ten bulk crystals with gaps over 1.5 eV in r²SCAN, a main entry was typically 16% from the measured one and 0.6 to 1.3 times it, but three or four times off against films of AlN and GaN, and other entries were rougher."}, "notes": ["r is in Voigt's notation, with x along a, y along b and z normal to both. Symmetry gives the entries that aren't listed, and all change sign in the inverted crystal.", "Each largest value is over all polarisations of the light and directions of the field. The field's sense, which isn't given, is the one that makes r positive, and its parts' signs follow that.", "A field E changes the refractive index n by −n³rE/2.", "The electrons' and the ions' parts are given for the six largest entries only.", "Where a cation has a lone pair, as Pb, Bi and Sn can, r²SCAN can greatly overstate the polar distortion, as it did in PbTiO₃ and Sn₂P₂S₆.", "The values leave out spin–orbit coupling.", "The remaining notes are on the crystal's structure and ground state.", "The gap in r²SCAN is typically 20 to 30% too narrow, by our tests."], "caution": "The crystal's structure or ground state is in some doubt; see the notes after the results.", "structure": {"cell": {"a": 10.731, "b": 5.851, "c": 8.148, "beta": 92.01}, "sites": [["Ba", "2a", 0, 0, 0], ["Ba", "2b", 0, -0.0066, 0.5], ["Sn", "4c", 0.1772, 0.5013, 0.7225], ["Sn", "4c", 0.1781, 0.4699, 0.1982], ["O", "4c", 0.1396, 0.8496, 0.7587], ["O", "4c", 0.1401, 0.1289, 0.2627], ["O", "4c", 0.163, 0.3767, 0.9549]], "relaxed_in": "r²SCAN", "starting_structure": "a calculated one from the Open Quantum Materials Database"}, "values": {"largest_r_pm_per_V": 4.66, "largest_n3r_pm_per_V": 51.3, "largest_n3r_over_the_permittivity_along_the_field_pm_per_V": 3.43, "of_the_largest_r": {"light_polarised": "at θ = 59° from z and φ = 119° from x", "field": "at θ = 82° from z and φ = −146° from x", "electrons_part_pm_per_V": 0.61, "ions_part_pm_per_V": 4.05, "clamped_permittivity_along_the_field": 16.0, "vibrations_that_give_most": [{"frequency_cm-1": 44, "part_pm_per_V": 2.54, "kinetic_energy": "34% on Ba, 33% on O and 33% on Sn"}]}, "of_the_largest_n3r_over_the_permittivity": {"light_polarised": "at θ = 64° from z and φ = 118° from x", "field": "at θ = 81° from z and φ = −123° from x", "refractive_index": 2.224, "r_pm_per_V": 4.35, "electrons_part_pm_per_V": 0.72, "ions_part_pm_per_V": 3.63, "clamped_permittivity_along_the_field": 14.0, "vibrations_that_give_most": [{"frequency_cm-1": 44, "part_pm_per_V": 1.7, "kinetic_energy": "34% on Ba, 33% on O and 33% on Sn"}, {"frequency_cm-1": 64, "part_pm_per_V": 0.92, "kinetic_energy": "73% on Ba and 23% on Sn"}]}, "r_pm_per_V": {"r22": 3.25, "r41": 3.19, "r12": 3.05, "r61": -2.15, "r32": 2.08, "r63": 1.1, "r52": 0.73, "r43": 0.0}, "electrons_parts_pm_per_V": {"r22": 1.19, "r41": 0.47, "r12": 0.01, "r61": 0.02, "r32": 0.39, "r63": 0.48}, "ions_parts_pm_per_V": {"r22": 2.06, "r41": 2.72, "r12": 3.04, "r61": -2.16, "r32": 1.7, "r63": 0.62}, "refractive_indices_for_light_polarised": {"at θ = 67° from z and φ = 180° from x": 2.215, "along b": 2.227, "at θ = 23° from z and φ = 0° from x": 2.254}}, "ground_state": {"method": "r²SCAN", "program": "dft", "energy_above_hull_meV_per_atom": 92, "magnetic_order": "none"}, "notes_on_the_results": {"notes": ["The electrons' response keeps r²SCAN's own gap, which is about 2.1 eV on its k-mesh, though a mesh can miss the band edges. The cell is clamped, as above its acoustic resonances, so the part that a piezoelectric strain adds is left out.", "An assumed error of 0.06 eV/Å² in the force constants could change the largest r by about 0.62 pm/V.", "The product n³r is largest for about the same light and field as r.", "An assumed error of 0.06 eV/Å² in the force constants could change the r in the largest n³r over the permittivity by about 0.46 pm/V.", "The remaining notes are on the crystal's structure and ground state.", "Another structure of this formula, one from OQMD in space group C2/c, lies 8 meV per atom below the crystal."]}, "run_times": {"this_property": ["r²SCAN DFPT Raman tensors and χ⁽²⁾ with their ground state (12 atoms, 48 k-points, 144-point k-mesh for the density and further k-points of its own for the field's response): 91 s on 16 vCPUs (AMD EPYC).", "r²SCAN DFPT Γ-point phonons, permittivity and Born charges with their ground state (12 atoms, 64 k-points, further k-points of its own for the field's response): 65 s on 16 vCPUs (AMD EPYC).", "r²SCAN DFPT Γ-point phonons with their ground state (12 atoms, 240 k-points): 87 s on 16 vCPUs (AMD EPYC).", "Together these used 65 vCPU-minutes."]}}